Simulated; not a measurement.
{"formula": "AgNb2O6", "space_group": "P2_1/c", "property": "magnetic ground state among collinear orders", "method": {"name": "r²SCAN", "program": "dft", "known_error": "On insulators without a U in our tests, it told rightly whether a magnet has a net moment or is an antiferromagnet in 124 of 135, missed measured ordered moments by 0.4 μB on average, and gave an order to 9 of 22 that really have none."}, "notes": ["The moments are spins alone, and a site's is that within a sphere whose radius is about 0.4 of its atom's shortest bond.", "A label such as O1 counts that element's sites, in the structure's order."], "caution": "Some of these results are doubtful; see the notes after them.", "values": {"magnetic_order": "antiferromagnetic", "kind_of_order_is_decided_in_this_method": true, "net_moment_μB_per_formula_unit": 0.0, "site_moments_μB": {"Ag": [0.41, -0.41], "O1": [0.09, -0.09], "O2": [0.06, -0.06]}, "list_of_orders": [{"order": "the ground state's order (spins opposed in half of the Ag–Ag pairs at 4.87 Å and all at 5.77 Å)", "energy_meV_per_magnetic_atom": -39}, {"order": "spins opposed in half of the Ag–Ag pairs at 4.87 Å and half at 5.77 Å", "energy_meV_per_magnetic_atom": -35}, {"order": "spins opposed in half of the Ag–Ag pairs at 4.87 Å and none at 5.77 Å", "energy_meV_per_magnetic_atom": -31}, {"order": "spins opposed in none of the Ag–Ag pairs at 4.87 Å and all at 5.77 Å", "energy_meV_per_magnetic_atom": -7.5}, {"order": "spins opposed in all of the Ag–Ag pairs at 4.87 Å and half at 5.77 Å", "energy_meV_per_magnetic_atom": -3.1}, {"order": "parallel spins", "energy_meV_per_magnetic_atom": 0}]}, "structure": {"cell": {"a": 4.847, "b": 4.867, "c": 10.472, "beta": 115.19}, "sites": [["Ag", "2a", 0, 0, 0], ["Nb", "4e", 0.3241, -0.0117, 0.33], ["O", "4e", 0.028, 0.1841, 0.8182], ["O", "4e", 0.3171, 0.6793, 0.9968], ["O", "4e", 0.4125, 0.2545, 0.7004]], "relaxed_in": "r²SCAN", "starting_structure": "a calculated one from the Open Quantum Materials Database"}, "ground_state": {"method": "r²SCAN", "program": "dft", "energy_above_hull_meV_per_atom": 53}, "notes_on_the_results": {"notes": ["By their coarse meshes of k-points, the list's energies can be several meV off.", "Spins are opposed in all of the Ag–Ag pairs at 4.85 Å and in none at 4.87 Å. The spins form alternating (1 0 −2) layers, 4.2 Å apart.", "This is the lowest state found from 13 collinear starts. The list's distances and energies, per Ag, are from rougher runs with fewer k-points, on the structure relaxed from parallel spins. With the two compared states relaxed and with the full k-points, this state lies 41 meV per Ag below parallel spins. The list leaves out further states, from −3.7 up. In the list, the states at −3.1 and 0 are metals.", "Without a U, the gap in r²SCAN of a compound with moments on an open d shell can be several times too narrow."]}}